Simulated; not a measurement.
{"material": "amorphous SiO₂/largely crystalline HfO₂ with an oxide layer of 50% Be and 50% C, at 3.6×10¹⁴ cations/cm²", "family": "thinner and thicker dipole layers between amorphous silica and largely crystalline hafnia", "design": {"dopant": "Be", "codopant": "C", "share": 50, "cations": 4}, "added_cations_1e14_per_cm2": {"Be": 1.81, "C": 1.81}, "method": "Learned potentials made this structure. NEP89 quenched the two films, and PET-MAD relaxed them, and then, with every mass set to 25 u, melted the middle of the stack at 5000 K, held it at 3200 K for 4.5 ps, cooled it to 1400 K in 9 ps and then to 100 K, and relaxed it. r²SCAN at 500 eV (PAW, Γ point, dipole correction) then relaxed it for up to 12 steps, towards 0.12 eV/Å. Atoms tagged 0 stayed where the potentials put them, and those tagged 2 moved as one body. The undoped stacks' and crystalline oxides' values were calculated beforehand in the DFT code, with the same PAW files. A threshold shift is the vacuum step of a blank, which is the same stack with a layer of HfO₂, less this stack's. In trials with C alone, at eight cations a cell, no chain of bonds joined the silica to the hafnia in 12 of 16 cells. The shift of such a cell is that of two separate faces with the oxide between them, and not of a bonded gate stack. About half of the carbon was free CO₂. The blank's layer has as many cations as this one. What HSE06 adds to the blank is taken from a blank with eight. No cell was tested for whether bonds still join the silica to the hafnia.", "check_against_measurements": "At this dose the method failed its check. With La, Al and Y, mean shifts from the blank were 0.165 V off, where predicting no shift gives 0.166, though the three came out in the measured order. From the stack with no layer, which wasn't the check's zero, they were 0.05 V off. The measured values were interpolated or scaled from other doses, and the other elements and quantities are unchecked at this one. No measured shift was compared for Be. No measured shift was compared for C.", "limits": "There is no silicon channel, gate metal or fixed charge, and the layer was put at the interface by hand. The potentials have no explicit long-range electrostatics. PET-MAD's energies favour large dipoles more than r²SCAN's do, so it probably exaggerates differences between layers. The slab's free faces can set its gap. The melt's height is fixed by an assumed volume for each oxide, which the added thickness mostly repeats.", "note": "This is one small glass. Its step scatters from glass to glass by 0.6 to 1.2 V, depending on the layer, so only the mean of many is a prediction. A state's shares are as the DFT code divides it among the atoms, and another division would give other shares.", "zero_of_the_shifts": "The blank only adds HfO₂ to HfO₂, which should shift nothing, yet its vacuum step lies 0.21 ± 0.05 V from that of the stack with no layer, for an unknown cause. So the zero of these shifts is unsure by about that much, and those from the blank were mostly more negative than the measured ones. This layer's mean shift is negative from the blank and positive from the stack with no layer, so the calculation doesn't show which way it moves a threshold.", "threshold_shift_of_all_cells_V": {"mean": -0.078, "standard_error": 0.097, "cells": 120, "mean_from_the_stack_with_no_layer": 0.145}, "r2SCAN": {"vacuum_step_hafnia_less_silica_eV": -2.046, "slab_gap_eV": 4.05, "highest_filled_state_shares": {"Si": 0.03, "O": 0.94, "Hf": 0.0, "C": 0.0, "Be": 0.02}, "lowest_empty_state_shares": {"Si": 0.0, "O": 0.4, "Hf": 0.6, "C": 0.0, "Be": 0.0}, "threshold_shift_V": 0.725, "largest_force_left_eV_per_angstrom": 0.116, "dopants": {"Be": {"effective_coordination_number": 2.88, "oxygen_bond_angstrom": 1.529, "share_of_its_oxygens_on_Si": 0.83, "share_of_its_oxygens_on_Hf": 0.67}, "C": {"effective_coordination_number": 2.49, "oxygen_bond_angstrom": 1.219, "share_of_its_oxygens_on_Si": 0.4, "share_of_its_oxygens_on_Hf": 0.4}}, "Si_O_Si_bridges": 43, "oxygens_on_one_Si": 10, "O_O_bonds": 0}, "structure_from_the_learned_potentials": {"cell_angstrom": [10.5, 10.5, 28.0], "elements": "Si Si O O O O Si Si O Si Si Si O O Si O O O O O Si Si Si O Si Si O O Si Si O Si O O O O O Si Si O O O O O O O O O O O Si O Si O O O Si O O O Si O O O O O O O O Si Si O O O O O Hf Hf Hf O O O Hf O O O O O Hf O Hf O Hf O O O O Hf O O Hf O Hf Hf Hf O O Hf Hf O Hf O O O O O Hf O O O O O Hf Hf Hf O Hf O Hf O O O O O O Hf O O O O O Hf O Hf C O O Be Be C O O O O", "tags": "1110111010001000001010101001111100010000111001100100101001011110011001011121111112121222212121211222122211121122221211122121211222111122222211211111111111", "positions_angstrom": [[0.141, 10.412, 11.238], [8.182, 1.045, 9.399], [2.246, 5.916, 9.814], [2.651, 1.291, 7.379], [6.021, 4.36, 16.954], [8.632, 7.131, 12.719], [3.954, 7.725, 12.365], [8.625, 1.405, 6.269], [3.784, 6.513, 15.479], [2.862, 2.906, 7.309], [1.826, 6.92, 8.662], [10.411, 3.842, 6.22], [4.585, 8.371, 13.695], [6.499, 3.457, 7.542], [7.624, 4.631, 7.587], [4.256, 3.054, 6.388], [7.015, 5.874, 6.763], [8.949, 10.359, 5.847], [1.786, 9.954, 15.026], [7.37, 8.236, 5.721], [9.142, 7.572, 11.221], [3.783, 0.12, 7.416], [2.475, 4.339, 10.038], [3.461, 9.398, 6.385], [9.09, 7.02, 14.275], [7.291, 8.768, 8.927], [8.755, 1.414, 7.912], [10.008, 6.284, 10.694], [10.365, 4.751, 11.267], [7.583, 3.921, 10.429], [0.53, 4.712, 12.686], [4.888, 5.025, 11.831], [2.096, 7.242, 5.516], [6.136, 8.044, 8.037], [7.091, 1.838, 5.783], [3.62, 4.239, 11.176], [9.135, 4.276, 7.132], [0.604, 6.722, 6.003], [6.324, 7.329, 6.574], [3.176, 3.6, 8.768], [0.547, 0.495, 12.714], [10.11, 8.875, 11.4], [7.416, 2.351, 9.996], [7.843, 4.937, 9.15], [9.776, 2.42, 5.637], [7.838, 8.001, 10.29], [1.599, 8.373, 9.309], [1.421, 3.504, 6.802], [3.222, 7.095, 7.839], [8.928, 3.987, 11.308], [3.409, 7.758, 6.361], [8.639, 8.682, 7.968], [3.36, 5.688, 14.123], [4.869, 7.239, 5.852], [3.417, 8.791, 11.258], [10.0, 7.893, 5.738], [8.78, 8.806, 6.32], [1.565, 0.063, 10.446], [7.026, 10.352, 9.175], [6.279, 4.364, 11.313], [0.848, 0.565, 14.322], [4.596, 4.844, 13.459], [0.93, 3.89, 10.315], [5.224, 0.85, 7.192], [3.758, 9.966, 8.877], [4.923, 6.637, 11.568], [4.032, 8.786, 16.501], [0.204, 5.249, 5.383], [0.657, 6.54, 7.62], [2.641, 9.433, 9.975], [5.748, 2.313, 6.67], [9.419, 0.658, 10.414], [3.198, 1.152, 17.31], [5.623, 1.688, 13.557], [7.848, 2.563, 22.612], [6.005, 0.854, 16.985], [7.374, 5.95, 17.019], [4.77, 4.528, 18.481], [4.84, 7.939, 18.361], [2.115, 4.912, 14.833], [8.479, 0.962, 17.108], [2.598, 6.067, 22.606], [10.377, 7.777, 18.505], [10.29, 2.566, 22.555], [7.811, 9.678, 15.116], [7.85, 6.061, 22.607], [2.592, 9.566, 22.609], [10.244, 7.818, 20.598], [8.995, 7.815, 22.185], [1.27, 2.026, 14.881], [6.408, 9.562, 21.084], [0.692, 4.315, 16.887], [8.996, 0.812, 22.187], [0.931, 5.954, 18.916], [7.521, 4.309, 20.795], [6.459, 7.857, 17.083], [0.892, 9.579, 18.955], [3.742, 0.814, 22.185], [4.994, 0.813, 20.6], [7.523, 0.81, 20.799], [1.722, 2.497, 16.8], [4.995, 7.812, 20.598], [3.742, 7.816, 22.182], [3.744, 4.315, 22.186], [9.938, 0.792, 18.515], [6.166, 9.641, 18.934], [9.679, 0.316, 14.78], [1.158, 6.068, 21.079], [7.293, 9.748, 17.135], [6.132, 6.075, 18.926], [6.408, 6.062, 21.084], [7.522, 7.814, 20.797], [4.994, 4.313, 20.602], [10.246, 0.814, 20.599], [7.182, 2.554, 15.033], [10.291, 6.067, 22.552], [2.149, 5.79, 16.889], [5.808, 2.602, 18.912], [3.579, 9.512, 18.78], [2.272, 7.818, 20.79], [2.273, 0.817, 20.793], [3.646, 6.295, 18.237], [6.407, 2.56, 21.085], [7.321, 2.596, 17.413], [1.156, 9.567, 21.08], [8.725, 2.608, 18.918], [4.719, 0.692, 18.516], [10.286, 9.567, 22.554], [1.159, 2.566, 21.082], [2.597, 2.566, 22.61], [0.809, 2.556, 18.822], [8.967, 9.257, 18.164], [8.964, 6.303, 18.237], [8.511, 4.182, 16.976], [5.033, 9.562, 22.552], [8.995, 4.311, 22.182], [5.039, 2.562, 22.558], [5.041, 6.066, 22.558], [7.844, 9.563, 22.617], [2.273, 4.316, 20.795], [3.173, 3.942, 17.394], [9.946, 4.316, 18.463], [10.245, 4.312, 20.596], [2.215, 9.685, 17.038], [9.042, 9.711, 14.806], [9.677, 8.621, 14.557], [0.71, 0.709, 17.037], [4.231, 8.034, 15.148], [0.738, 5.185, 14.055], [6.393, 2.118, 14.288], [7.864, 6.609, 15.222], [1.317, 7.747, 17.038], [2.787, 6.709, 12.98], [10.372, 6.211, 14.726]]}, "structure_after_r2SCAN": {"cell_angstrom": [10.5, 10.5, 28.0], "elements": "Si Si O O O O Si Si O Si Si Si O O Si O O O O O Si Si Si O Si Si O O Si Si O Si O O O O O Si Si O O O O O O O O O O O Si O Si O O O Si O O O Si O O O O O O O O Si Si O O O O O Hf Hf Hf O O O Hf O O O O O Hf O Hf O Hf O O O O Hf O O Hf O Hf Hf Hf O O Hf Hf O Hf O O O O O Hf O O O O O Hf Hf Hf O Hf O Hf O O O O O O Hf O O O O O Hf O Hf C O O Be Be C O O O O", "tags": "1110111010001000001010101001111100010000111001100100101001011110011001011121111112121222212121211222122211121122221211122121211222111122222211211111111111", "positions_angstrom": [[0.096, 10.469, 11.062], [8.112, 1.08, 9.364], [2.242, 5.923, 9.817], [2.651, 1.291, 7.379], [5.54, 4.733, 16.62], [8.709, 7.203, 12.626], [3.842, 7.756, 12.254], [8.625, 1.405, 6.269], [3.428, 6.739, 15.335], [2.862, 2.906, 7.309], [1.826, 6.92, 8.662], [10.411, 3.842, 6.22], [4.41, 8.458, 13.577], [6.499, 3.457, 7.542], [7.624, 4.631, 7.587], [4.256, 3.054, 6.388], [7.015, 5.874, 6.763], [8.949, 10.359, 5.847], [1.485, 10.266, 14.812], [7.37, 8.236, 5.721], [9.17, 7.608, 11.113], [3.783, 0.12, 7.416], [2.452, 4.341, 10.028], [3.461, 9.398, 6.385], [9.112, 7.286, 14.178], [7.291, 8.768, 8.927], [8.755, 1.414, 7.912], [9.973, 6.297, 10.555], [10.29, 4.782, 11.182], [7.522, 3.93, 10.412], [0.35, 4.848, 12.637], [4.832, 5.072, 11.809], [2.096, 7.242, 5.516], [6.136, 8.044, 8.037], [7.091, 1.838, 5.783], [3.579, 4.241, 11.187], [9.135, 4.276, 7.132], [0.604, 6.722, 6.003], [6.324, 7.329, 6.574], [3.176, 3.6, 8.768], [0.442, 0.662, 12.477], [10.139, 8.912, 11.243], [7.32, 2.369, 9.967], [7.843, 4.937, 9.15], [9.776, 2.42, 5.637], [7.811, 8.001, 10.276], [1.554, 8.39, 9.237], [1.421, 3.504, 6.802], [3.222, 7.095, 7.839], [8.88, 3.977, 11.266], [3.409, 7.758, 6.361], [8.639, 8.682, 7.968], [3.202, 5.767, 14.028], [4.869, 7.239, 5.852], [3.301, 8.825, 11.182], [10.0, 7.893, 5.738], [8.78, 8.806, 6.32], [1.511, 0.133, 10.27], [7.026, 10.352, 9.175], [6.234, 4.4, 11.321], [0.577, 0.855, 14.064], [4.511, 4.961, 13.453], [0.903, 3.903, 10.304], [5.224, 0.85, 7.192], [3.758, 9.966, 8.877], [4.852, 6.675, 11.503], [3.556, 9.087, 16.243], [0.204, 5.249, 5.383], [0.657, 6.54, 7.62], [2.575, 9.467, 9.891], [5.748, 2.313, 6.67], [9.347, 0.708, 10.343], [2.735, 1.52, 17.012], [5.223, 1.868, 13.182], [7.315, 2.938, 22.261], [5.526, 1.188, 16.587], [6.922, 6.313, 16.714], [4.285, 4.906, 18.146], [4.367, 8.29, 18.026], [1.958, 4.948, 14.698], [7.994, 1.312, 16.72], [2.065, 6.442, 22.254], [9.853, 8.139, 18.171], [9.757, 2.941, 22.204], [7.566, 9.896, 14.755], [7.317, 6.436, 22.256], [2.058, 9.942, 22.258], [9.71, 8.193, 20.247], [8.462, 8.19, 21.833], [0.94, 2.342, 14.562], [5.875, 9.938, 20.733], [0.197, 4.643, 16.545], [8.462, 1.187, 21.836], [0.42, 6.302, 18.565], [6.988, 4.684, 20.444], [5.971, 8.189, 16.66], [0.363, 9.958, 18.627], [3.209, 1.189, 21.834], [4.461, 1.188, 20.249], [6.99, 1.185, 20.448], [1.288, 2.874, 16.463], [4.461, 8.187, 20.247], [3.209, 8.191, 21.831], [3.211, 4.69, 21.835], [9.436, 1.155, 18.148], [5.706, 9.993, 18.552], [9.377, 0.618, 14.417], [0.625, 6.443, 20.728], [6.817, 10.085, 16.703], [5.647, 6.471, 18.585], [5.875, 6.437, 20.732], [6.989, 8.189, 20.446], [4.461, 4.688, 20.25], [9.712, 1.189, 20.248], [6.703, 2.9, 14.642], [9.758, 6.442, 22.201], [1.637, 6.163, 16.609], [5.321, 2.954, 18.555], [3.11, 9.886, 18.49], [1.739, 8.193, 20.439], [1.74, 1.192, 20.442], [3.138, 6.668, 17.976], [5.874, 2.935, 20.734], [6.833, 2.951, 17.043], [0.622, 9.942, 20.728], [8.207, 2.948, 18.556], [4.274, 1.052, 18.157], [9.753, 9.942, 22.203], [0.626, 2.941, 20.73], [2.064, 2.942, 22.259], [0.293, 2.915, 18.491], [8.471, 9.596, 17.753], [8.45, 6.63, 17.991], [8.027, 4.529, 16.633], [4.5, 9.938, 22.201], [8.462, 4.686, 21.831], [4.506, 2.938, 22.207], [4.508, 6.442, 22.207], [7.31, 9.938, 22.266], [1.74, 4.691, 20.444], [2.648, 4.301, 17.22], [9.448, 4.654, 18.116], [9.712, 4.687, 20.245], [1.754, 10.046, 16.808], [8.808, 9.983, 14.51], [9.541, 8.926, 14.383], [0.242, 1.086, 16.705], [3.887, 8.244, 14.982], [0.605, 5.34, 13.962], [5.947, 2.378, 13.913], [7.852, 6.95, 15.096], [0.846, 8.132, 16.789], [2.664, 6.72, 12.819], [10.449, 6.541, 14.666]]}, "run_times": ["melt and quench of 2 cells with the learned potential PET-MAD, 64 runs (154 atoms): 2,190 to 4,213 s each on 4 vCPUs (AMD EPYC, Intel Xeon).", "r²SCAN relaxation, 121 runs (154 atoms): 111 to 4,008 s each on 16 vCPUs (AMD EPYC, Intel Xeon).", "HSE06 single point, 4 runs (154 atoms): 328 to 388 s each on 16 vCPUs (AMD EPYC)."]}